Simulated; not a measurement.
{"material": "amorphous SiO₂/largely crystalline HfO₂ with an oxide layer of 75% In and 25% Ti", "family": "dipole layers between amorphous silica and largely crystalline hafnia", "design": {"dopant": "In", "codopant": "Ti", "share": 25}, "added_cations_1e14_per_cm2": {"In": 5.44, "Ti": 1.81}, "method": "Learned potentials made this structure. NEP89 quenched the two films, and PET-MAD relaxed them, and then, with every mass set to 25 u, melted the middle of the stack at 5000 K, held it at 3200 K for 4.5 ps, cooled it to 1400 K in 9 ps and then to 100 K, and relaxed it. r²SCAN at 500 eV (PAW, Γ point, dipole correction) then relaxed it for up to 12 steps, towards 0.12 eV/Å. Atoms tagged 0 stayed where the potentials put them, and those tagged 2 moved as one body. The undoped stacks' and crystalline oxides' values were calculated beforehand in the DFT code, with the same PAW files. A threshold shift is the vacuum step of a blank, which is the same stack with a layer of HfO₂, less this stack's.", "check_against_measurements": "This method missed its check: for six elements, differences between mean shifts were 0.32 V off, where 0.25 was allowed and predicting no change gives 0.44. That supports a large change's direction, and not its size. The other quantities are unchecked. No measured shift was compared for In. Measured with Ti alone, in other stacks: about +0.25 V for 1 nm of its oxide (Maeng et al., Applied Physics Letters 96, 082905, 2010).", "limits": "There is no silicon channel, gate metal or fixed charge, and the layer was put at the interface by hand. The potentials have no explicit long-range electrostatics. PET-MAD's energies favour large dipoles more than r²SCAN's do, so it probably exaggerates differences between layers. The slab's free faces can set its gap. The melt's height is fixed by an assumed volume for each oxide, which the added thickness mostly repeats.", "note": "This is one small glass. Its step scatters from glass to glass by 0.6 to 1.2 V, depending on the layer, so only the mean of many is a prediction. A state's shares are as the DFT code divides it among the atoms, and another division would give other shares.", "zero_of_the_shifts": "The blank only adds HfO₂ to HfO₂, which should shift nothing, yet its vacuum step lies 0.26 ± 0.05 V from that of the stack with no layer, for an unknown cause. So the zero of these shifts is unsure by about that much, and those from the blank were mostly more negative than the measured ones. This layer's mean shift is negative from the blank and positive from the stack with no layer, so the calculation doesn't show which way it moves a threshold.", "threshold_shift_of_all_cells_V": {"mean": -0.043, "standard_error": 0.065, "cells": 127, "mean_from_the_stack_with_no_layer": 0.22}, "r2SCAN": {"vacuum_step_hafnia_less_silica_eV": -2.43, "slab_gap_eV": 2.063, "highest_filled_state_shares": {"Si": 0.07, "O": 0.93, "Hf": 0.0, "In": 0.0, "Ti": 0.0}, "lowest_empty_state_shares": {"Si": 0.03, "O": 0.47, "Hf": 0.03, "In": 0.34, "Ti": 0.12}, "threshold_shift_V": 0.922, "largest_force_left_eV_per_angstrom": 0.162, "dopants": {"In": {"effective_coordination_number": 4.57, "oxygen_bond_angstrom": 2.132, "share_of_its_oxygens_on_Si": 0.4, "share_of_its_oxygens_on_Hf": 0.55}, "Ti": {"effective_coordination_number": 5.34, "oxygen_bond_angstrom": 1.947, "share_of_its_oxygens_on_Si": 0.3, "share_of_its_oxygens_on_Hf": 0.8}}, "Si_O_Si_bridges": 42, "oxygens_on_one_Si": 12, "O_O_bonds": 0}, "structure_from_the_learned_potentials": {"cell_angstrom": [10.5, 10.5, 29.0], "elements": "Si O O O O O O Si O Si O O Si O Si Si O O O O O O O Si O Si Si Si O Si O O Si O Si O O O Si Si O O O O O O Si Si O O O O O O Si Si O O O O O Si Si O O O O Si O Si O Si O Hf Hf O Hf Hf Hf O O Hf Hf O O Hf Hf O Hf O O O O O O O Hf O Hf Hf O O O Hf O O O O O O Hf O O Hf O O O Hf O O O Hf O O O Hf O Hf O O O O O O O Hf Hf O Hf Hf O O O O In O O O O In In Ti O O In Ti In O O O In O O O O", "tags": "000101010101000101100110101010011100000101101001111000110010110010111110122221212221221211212122211112212211221111111222222112211121212112212111111111111111111111111", "positions_angstrom": [[4.192, 7.309, 6.27], [10.113, 2.678, 6.946], [5.676, 0.878, 5.148], [2.872, 5.239, 11.421], [7.445, 2.252, 6.653], [4.591, 6.957, 15.391], [2.158, 2.069, 6.424], [5.481, 8.888, 11.887], [2.629, 6.923, 6.042], [1.354, 2.154, 12.549], [1.363, 6.406, 8.37], [3.833, 3.27, 10.054], [7.486, 5.762, 8.604], [6.693, 7.176, 8.491], [5.198, 10.013, 5.967], [8.313, 0.308, 9.794], [8.448, 8.192, 6.403], [7.554, 5.053, 10.08], [7.874, 4.909, 12.704], [10.499, 6.681, 6.002], [5.989, 3.708, 5.28], [5.486, 2.056, 13.315], [0.869, 9.119, 8.555], [3.377, 1.341, 7.22], [5.658, 9.293, 14.926], [1.363, 6.176, 6.742], [9.392, 0.191, 12.564], [5.959, 2.256, 6.03], [5.299, 10.472, 12.162], [1.162, 3.162, 7.106], [6.44, 9.789, 6.988], [2.165, 7.662, 10.558], [1.433, 7.837, 9.13], [9.438, 10.486, 10.97], [8.837, 1.728, 7.25], [5.156, 6.067, 5.91], [8.263, 9.516, 8.806], [6.666, 4.734, 7.65], [5.213, 7.354, 9.108], [1.859, 6.478, 11.66], [4.788, 8.552, 5.363], [5.443, 4.665, 11.662], [4.634, 5.88, 9.557], [4.737, 2.256, 7.13], [6.938, 0.509, 10.578], [1.644, 3.34, 8.661], [6.424, 5.077, 6.056], [6.474, 1.214, 12.08], [7.731, 4.561, 16.309], [2.723, 1.753, 13.306], [0.889, 3.65, 13.08], [8.926, 6.031, 7.92], [8.643, 1.626, 8.858], [3.774, 10.405, 6.636], [4.096, 2.176, 14.129], [7.015, 4.297, 11.47], [4.245, 7.67, 7.867], [7.83, 5.786, 5.555], [5.195, 8.37, 10.361], [1.404, 4.589, 6.419], [2.068, 6.869, 13.227], [4.324, 8.323, 14.532], [8.938, 6.659, 6.41], [8.978, 0.225, 6.638], [0.082, 1.219, 12.945], [2.813, 1.052, 8.717], [0.313, 6.122, 11.37], [2.507, 2.393, 9.644], [1.626, 2.063, 10.962], [4.203, 4.756, 10.638], [7.122, 2.69, 11.525], [8.029, 9.513, 7.196], [4.413, 8.163, 12.916], [9.563, 1.514, 23.426], [4.315, 9.347, 22.325], [0.816, 7.908, 23.849], [6.064, 1.512, 23.426], [2.571, 5.762, 19.722], [9.563, 6.763, 23.425], [1.971, 9.848, 17.982], [2.565, 8.23, 22.032], [7.813, 9.35, 22.328], [2.564, 6.76, 23.422], [4.304, 4.24, 20.181], [0.811, 5.467, 23.791], [0.814, 4.096, 22.323], [0.716, 8.234, 18.454], [7.809, 5.47, 23.798], [2.444, 0.421, 19.648], [0.835, 9.548, 20.19], [7.815, 2.662, 23.852], [4.211, 9.637, 17.029], [6.064, 2.982, 22.037], [5.871, 1.538, 17.632], [7.815, 7.911, 23.852], [4.313, 7.908, 23.851], [7.812, 4.1, 22.326], [4.285, 9.515, 20.027], [7.611, 8.928, 14.226], [6.183, 0.377, 19.693], [7.814, 9.763, 20.291], [2.564, 2.98, 22.031], [4.312, 2.659, 23.85], [0.878, 3.083, 18.202], [7.809, 0.22, 23.801], [9.552, 0.26, 21.841], [5.898, 4.073, 18.212], [2.869, 9.042, 14.938], [0.816, 2.658, 23.85], [2.56, 0.256, 21.84], [4.476, 8.176, 18.487], [7.799, 4.887, 20.14], [6.293, 9.536, 18.144], [4.243, 2.937, 18.474], [7.9, 7.273, 15.227], [9.743, 6.705, 18.071], [2.621, 7.268, 18.21], [0.814, 9.346, 22.324], [9.563, 8.234, 22.037], [6.059, 0.259, 21.84], [0.811, 0.217, 23.793], [4.314, 4.097, 22.324], [2.561, 5.506, 21.839], [0.108, 5.978, 14.602], [2.652, 4.267, 18.278], [6.064, 6.76, 23.425], [6.058, 5.509, 21.839], [5.913, 5.483, 19.686], [7.767, 1.708, 19.552], [9.595, 9.589, 18.283], [4.314, 0.217, 23.796], [0.782, 1.609, 19.726], [6.065, 8.233, 22.037], [2.63, 1.733, 17.801], [9.552, 5.51, 21.84], [9.723, 5.519, 19.728], [9.463, 0.484, 19.712], [9.564, 2.984, 22.037], [2.564, 1.51, 23.423], [9.766, 10.409, 16.467], [4.314, 5.466, 23.795], [5.953, 6.786, 18.079], [4.311, 1.527, 19.848], [0.859, 4.296, 20.092], [9.822, 5.126, 12.784], [9.652, 9.378, 13.609], [3.752, 3.678, 14.729], [7.843, 0.576, 13.034], [4.121, 1.141, 15.454], [7.755, 3.031, 17.868], [6.369, 6.143, 16.08], [2.676, 0.166, 16.285], [9.67, 1.594, 17.626], [7.815, 10.336, 15.864], [0.952, 8.092, 14.446], [5.862, 10.449, 16.596], [9.579, 5.516, 16.358], [0.733, 4.029, 16.356], [1.044, 0.558, 15.684], [0.206, 8.534, 16.298], [1.901, 4.542, 14.722], [9.561, 4.06, 18.33], [4.336, 6.786, 20.041], [0.832, 6.845, 20.001], [6.937, 8.405, 12.455]]}, "structure_after_r2SCAN": {"cell_angstrom": [10.5, 10.5, 29.0], "elements": "Si O O O O O O Si O Si O O Si O Si Si O O O O O O O Si O Si Si Si O Si O O Si O Si O O O Si Si O O O O O O Si Si O O O O O O Si Si O O O O O Si Si O O O O Si O Si O Si O Hf Hf O Hf Hf Hf O O Hf Hf O O Hf Hf O Hf O O O O O O O Hf O Hf Hf O O O Hf O O O O O O Hf O O Hf O O O Hf O O O Hf O O O Hf O Hf O O O O O O O Hf Hf O Hf Hf O O O O In O O O O In In Ti O O In Ti In O O O In O O O O", "tags": "000101010101000101100110101010011100000101101001111000110010110010111110122221212221221211212122211112212211221111111222222112211121212112212111111111111111111111111", "positions_angstrom": [[4.192, 7.309, 6.27], [10.113, 2.678, 6.946], [5.676, 0.878, 5.148], [2.875, 5.178, 11.374], [7.445, 2.252, 6.653], [4.312, 6.999, 15.135], [2.158, 2.069, 6.424], [5.413, 9.0, 11.737], [2.629, 6.923, 6.042], [1.27, 2.365, 12.476], [1.363, 6.406, 8.37], [3.869, 3.244, 10.029], [7.486, 5.762, 8.604], [6.693, 7.176, 8.491], [5.198, 10.013, 5.967], [8.284, 0.313, 9.759], [8.448, 8.192, 6.403], [7.586, 5.111, 10.089], [7.878, 4.789, 12.669], [10.499, 6.681, 6.002], [5.989, 3.708, 5.28], [5.426, 2.226, 13.076], [0.746, 9.091, 8.72], [3.377, 1.341, 7.22], [5.514, 9.316, 14.682], [1.363, 6.176, 6.742], [9.283, 0.426, 12.502], [5.959, 2.256, 6.03], [5.197, 10.571, 12.064], [1.162, 3.162, 7.106], [6.44, 9.789, 6.988], [2.342, 7.664, 10.513], [1.413, 7.811, 9.177], [9.399, 10.56, 10.953], [8.837, 1.728, 7.25], [5.156, 6.067, 5.91], [8.263, 9.516, 8.806], [6.666, 4.734, 7.65], [5.213, 7.354, 9.108], [1.944, 6.475, 11.564], [4.788, 8.552, 5.363], [5.438, 4.714, 11.655], [4.652, 5.881, 9.554], [4.737, 2.256, 7.13], [6.873, 0.473, 10.487], [1.644, 3.34, 8.661], [6.424, 5.077, 6.056], [6.388, 1.293, 11.913], [7.625, 4.666, 15.801], [2.641, 1.998, 13.258], [0.876, 3.897, 12.926], [8.926, 6.031, 7.92], [8.643, 1.626, 8.858], [3.774, 10.405, 6.636], [4.091, 2.382, 13.943], [6.991, 4.303, 11.411], [4.245, 7.67, 7.867], [7.83, 5.786, 5.555], [5.166, 8.48, 10.234], [1.404, 4.589, 6.419], [2.093, 6.748, 13.194], [4.158, 8.387, 14.28], [8.938, 6.659, 6.41], [8.978, 0.225, 6.638], [-0.074, 1.516, 12.855], [2.813, 1.052, 8.717], [0.388, 6.292, 11.168], [2.516, 2.394, 9.626], [1.598, 2.105, 10.924], [4.223, 4.733, 10.598], [7.036, 2.711, 11.258], [8.029, 9.513, 7.196], [4.32, 8.201, 12.678], [9.425, 1.824, 22.958], [4.178, 9.657, 21.857], [0.679, 8.218, 23.382], [5.926, 1.822, 22.959], [2.416, 6.044, 19.256], [9.425, 7.073, 22.957], [1.844, 10.131, 17.587], [2.427, 8.54, 21.565], [7.675, 9.66, 21.86], [2.427, 7.07, 22.954], [4.203, 4.486, 19.69], [0.673, 5.777, 23.324], [0.676, 4.406, 21.856], [0.56, 8.504, 18.052], [7.671, 5.78, 23.331], [2.307, 0.738, 19.208], [0.692, 9.862, 19.756], [7.678, 2.972, 23.384], [4.046, 9.838, 16.646], [5.927, 3.292, 21.569], [5.801, 1.825, 17.234], [7.678, 8.221, 23.385], [4.176, 8.218, 23.383], [7.675, 4.41, 21.859], [4.131, 9.811, 19.632], [7.478, 8.986, 14.088], [6.061, 0.706, 19.242], [7.688, 10.08, 19.832], [2.427, 3.29, 21.564], [4.174, 2.969, 23.383], [0.733, 3.417, 17.667], [7.672, 0.531, 23.333], [9.414, 0.571, 21.374], [5.686, 4.472, 17.573], [2.727, 9.187, 14.58], [0.679, 2.968, 23.382], [2.422, 0.566, 21.372], [4.366, 8.448, 18.124], [7.64, 5.102, 19.683], [6.102, 9.819, 17.78], [4.112, 3.231, 17.94], [7.619, 7.35, 15.118], [9.548, 6.999, 17.669], [2.476, 7.564, 17.812], [0.677, 9.656, 21.856], [9.425, 8.545, 21.569], [5.922, 0.57, 21.373], [0.673, 0.528, 23.326], [4.176, 4.408, 21.856], [2.423, 5.816, 21.372], [-0.327, 6.515, 14.111], [2.528, 4.554, 17.798], [5.927, 7.07, 22.958], [5.92, 5.819, 21.371], [5.772, 5.751, 19.223], [7.671, 2.02, 19.079], [9.481, 9.915, 17.847], [4.177, 0.527, 23.328], [0.649, 1.924, 19.204], [5.928, 8.543, 21.57], [2.5, 2.022, 17.277], [9.414, 5.82, 21.372], [9.562, 5.769, 19.259], [9.342, 0.799, 19.259], [9.426, 3.294, 21.569], [2.427, 1.821, 22.956], [9.644, 10.637, 15.996], [4.176, 5.776, 23.327], [5.856, 7.1, 17.703], [4.163, 1.824, 19.337], [0.735, 4.584, 19.611], [9.767, 5.275, 12.47], [9.544, 9.668, 13.608], [3.836, 3.857, 14.644], [7.725, 0.759, 12.915], [4.164, 1.277, 15.187], [7.656, 3.214, 17.301], [6.053, 6.058, 15.804], [2.556, 0.405, 15.95], [9.548, 1.891, 17.047], [7.612, 10.513, 15.572], [0.842, 8.272, 14.14], [5.695, 10.689, 16.188], [9.288, 5.945, 15.867], [0.646, 4.549, 15.893], [0.954, 0.74, 15.277], [0.098, 8.751, 15.985], [2.064, 4.914, 14.414], [9.422, 4.319, 17.865], [4.192, 7.039, 19.632], [0.676, 7.108, 19.574], [6.868, 8.507, 12.305]]}, "run_times": ["melt and quench of 2 cells with the learned potential PET-MAD, 64 runs (165 atoms): 2,012 to 5,506 s each on 4 vCPUs (AMD EPYC, Intel Xeon).", "r²SCAN relaxation, 127 runs (165 atoms): 102 to 1,129 s each on 16 vCPUs (AMD EPYC, Intel Xeon).", "HSE06 single point, 4 runs (165 atoms): 474 to 1,427 s each on 16 vCPUs (AMD EPYC, Intel Xeon)."]}